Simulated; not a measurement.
{"formula": "Sr12Ga6Al", "space_group": "Im-3", "property": "orbital make-up of the electronic states", "method": {"name": "r²SCAN, with Löwdin's projections of the states", "program": "our DFT code", "known_error": "In our tests on 61 crystals, our DFT code and VASP agreed within 0.05 eV on a centre and 1 point on a share nine times in ten, but another choice of orbitals often changes a share by 10 to 60% of itself, and typically moves a centre by 0.1 eV, or by 0.3 for an early metal's d and 0.7 for a metal's p."}, "notes": ["Our DFT code projects the states on free atoms' orbitals, made orthogonal by Löwdin's method, and our own script averages over energy, so counts and shares are approximate.", "A shell's centre is the mean energy of the middle 80% of its filled states, over all its element's atoms, and its marks are the means around their 10% and 90% points. Its count includes its share of the bonds, so a formally empty shell has one too.", "Energies are from the Fermi level, and states are counted down to −17 eV. A shell may have gaps between its marks, so its centre is a mean and needn't be a level. Weight in a distant band can pull a mark far out, and the centre too.", "Densities of states are of both spins, and are converged to about 5%, except beside narrow peaks and in dips. Those at the Fermi level are averaged over about 0.1 eV, so beside a steep edge they take in its tail.", "The rest of the states lies in shells that aren't named, such as most elements' outer s, or in no orbital, as between the atoms. Most metals' empty p shells aren't projected on, so their neighbours' counts and shares take in part of that weight.", "The empty d shell of Sr is projected on for the shares, and not for the counts.", "The d shell of Sr is wide enough to take in part of the neighbours' states, so its weight at the Fermi level can be too high."], "caution": "The crystal's structure or ground state is in some doubt; see the notes after the results.", "values": {"filled_shells": {"Ga 4s": {"electrons_per_atom": 1.5, "centre_eV": -5.72, "lower_mark_eV": -7.2, "upper_mark_eV": -3.0}, "Ga 4p": {"electrons_per_atom": 2.9, "centre_eV": -1.18, "lower_mark_eV": -3.8, "upper_mark_eV": -0.2}, "Al 3p": {"electrons_per_atom": 3.6, "centre_eV": -0.48, "lower_mark_eV": -1.6, "upper_mark_eV": -0.1}}, "states_at_the_fermi_level_per_eV_per_atom": 0.96, "mean_states_per_eV_per_atom_in_ranges_from_the_fermi_level": {"−1.5 to 0 eV": 0.78, "−0.3 to 0 eV": 1.23, "0 to 0.3 eV": 0.58, "0 to 1.5 eV": 0.66}, "shares_at_the_fermi_level_percent": {"Sr 4d": 44, "Ga 4p": 41, "Al 3p": 8, "Ga 4s": 1, "the rest": 5}, "states_at_the_fermi_level_per_eV_per_atom_of_its_element": {"Sr 4d": 0.67, "Ga 4s": 0.032, "Ga 4p": 1.25, "Al 3p": 1.46}}, "structure": {"cell": {"a": 11.198}, "sites": [["Sr", "24g", 0, 0.1852, 0.2952], ["Ga", "12e", 0.1116, 0, 0.5], ["Al", "2a", 0, 0, 0]], "relaxed_in": "r²SCAN", "starting_structure": "a calculated one from the Alexandria database"}, "ground_state": {"method": "r²SCAN", "program": "our DFT code", "energy_above_hull_meV_per_atom": 89, "magnetic_order": "ferromagnetic"}, "notes_on_the_results": {"notes": ["Within 1.5 eV of the Fermi level the density of states, per eV and atom and averaged over about 0.1 eV, is highest (1.29) at −0.20 eV. It stays above half of that from −0.83 to +0.13 eV. Within 1.5 eV of the Fermi level it is lowest (0.29) at +1.00 eV.", "The remaining notes are on the crystal's structure and ground state.", "DFT often gives a metal weak moments that the real one lacks, so this one's may not be real."]}, "run_times": {"this_property": ["Our DFT code, r²SCAN single point with density of states, 2 runs (19 atoms, 5×5×5 k-mesh, 9×9×9 k-mesh for the density of states, spin-polarised): 2.1 to 3.3 min each on 16 vCPUs (Intel Xeon).", "Of these, the runs added for the analysis of the shells (methods run: r²SCAN) used 53 vCPU-minutes.", "Of these, the runs added for the analysis of the Fermi level (methods run: r²SCAN) used 33 vCPU-minutes.", "A calculation may also rest on runs that weren't added for it."]}}